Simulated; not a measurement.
{"formula": "YZrPd4Al2", "space_group": "P-6m2", "property": "orbital make-up of the electronic states", "method": {"name": "r²SCAN, with Löwdin's projections of the states", "program": "our DFT code", "known_error": "In our tests on 61 crystals, our DFT code and VASP agreed within 0.05 eV on a centre and 1 point on a share nine times in ten, but another choice of orbitals often changes a share by 10 to 60% of itself, and typically moves a centre by 0.1 eV, or by 0.3 for an early metal's d and 0.7 for a metal's p."}, "notes": ["Our DFT code projects the states on free atoms' orbitals, made orthogonal by Löwdin's method, and our own script averages over energy, so counts and shares are approximate.", "A shell's centre is the mean energy of the middle 80% of its filled states, over all its element's atoms, and its marks are the means around their 10% and 90% points. Its count includes its share of the bonds, so a formally empty shell has one too.", "Energies are from the Fermi level, and states are counted down to −12 eV, or −17 for Y 4d, Zr 4d and Al 3p. A shell may have gaps between its marks, so its centre is a mean and needn't be a level. Weight in a distant band can pull a mark far out, and the centre too.", "Densities of states are of both spins, and are converged to about 5%, except beside narrow peaks and in dips. Those at the Fermi level are averaged over about 0.1 eV, so beside a steep edge they take in its tail.", "The rest of the states lies in shells that aren't named, such as most elements' outer s, or in no orbital, as between the atoms. Most metals' empty p shells aren't projected on, so their neighbours' counts and shares take in part of that weight.", "The d shell of Y is wide enough to take in part of the neighbours' states, so its weight in the filled states and at the Fermi level can be too high."], "values": {"filled_shells": {"Y 4d": {"electrons_per_atom": 1.9, "centre_eV": -2.47, "lower_mark_eV": -5.6, "upper_mark_eV": -0.3}, "Zr 4d": {"electrons_per_atom": 2.8, "centre_eV": -2.51, "lower_mark_eV": -5.4, "upper_mark_eV": -0.3}, "Pd 4d": {"electrons_per_atom": 9.3, "centre_eV": -3.71, "lower_mark_eV": -5.1, "upper_mark_eV": -2.3}, "Al 3p": {"electrons_per_atom": 2.2, "centre_eV": -2.98, "lower_mark_eV": -5.4, "upper_mark_eV": -0.3}}, "states_at_the_fermi_level_per_eV_per_atom": 0.62, "mean_states_per_eV_per_atom_in_ranges_from_the_fermi_level": {"−1.5 to 0 eV": 0.47, "−0.3 to 0 eV": 0.56, "0 to 0.3 eV": 0.66, "0 to 1.5 eV": 0.5}, "shares_at_the_fermi_level_percent": {"Al 3p": 33, "Zr 4d": 22, "Y 4d": 15, "Pd 4d": 13, "the rest": 17}, "states_at_the_fermi_level_per_eV_per_atom_of_its_element": {"Y 4d": 0.72, "Zr 4d": 1.09, "Pd 4d": 0.16, "Al 3p": 0.83}}, "structure": {"cell": {"a": 4.31, "c": 8.897}, "sites": [["Y", "1a", 0, 0, 0], ["Zr", "1d", "1/3", "2/3", 0.5], ["Pd", "2g", 0, 0, 0.342], ["Pd", "2h", "1/3", "2/3", 0.178], ["Al", "2i", "2/3", "1/3", 0.2619]], "relaxed_in": "r²SCAN", "starting_structure": "a calculated one from the Open Quantum Materials Database"}, "ground_state": {"method": "r²SCAN", "program": "our DFT code", "energy_above_hull_meV_per_atom": 9, "magnetic_order": "none"}, "notes_on_the_results": {"notes": ["Within 1.5 eV of the Fermi level the density of states, per eV and atom and averaged over about 0.1 eV, is highest (0.73) at +0.10 eV. It stays above half of that from −1.28 to +0.33 eV. Within 1.5 eV of the Fermi level it is lowest (0.26) at the upper end of that range."]}, "run_times": {"this_property": ["Our DFT code, r²SCAN single point with density of states (8 atoms, 400 k-points, 2,592-point k-mesh for the density of states): 69 s on 4 vCPUs (AMD EPYC)."]}}